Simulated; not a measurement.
{"formula": "TaV(PO4)3", "space_group": "R3c", "property": "surface energy and band edges", "of": {"face": "(0 1 -1 2)", "terminations": ["O, with PO2 at 1.21 Å and Ta at 1.62 Å beneath it as cut", "O, with PO2 at 1.21 Å and V at 1.61 Å beneath it as cut"]}, "method": {"name": "r²SCAN+U (U = 1 eV on V) on a slab", "program": "dft"}, "notes": ["The cut breaks 2.7 Ta–O (1.94 Å) and 2.7 V–O (1.90 Å) bonds per nm², for the two new faces together.", "The slab's two sides differ, so its energy and stress are their means, and any pair of numbers is in the order of the terminations.", "With a U, the d or f electrons at a face may have several states, and no other was sought.", "The slab is bare and stoichiometric. A learned potential (PET-OMat) chose its cut.", "The values leave out spin–orbit coupling.", "The remaining notes are on the crystal's structure and ground state.", "r²SCAN+U can choose the wrong magnetic order, or give one to a crystal that really has none.", "A U can give moments to a compound with one d electron that really has none, as it does the metal SrVO₃, and VO₂, whose ions really pair."], "caution": "Some of these results are doubtful; see the notes after them.", "structure": {"cell": {"a": 8.6, "c": 21.62}, "sites": [["Ta", "6a", 0, 0, -0.0014], ["V", "6a", 0, 0, 0.2181], ["P", "18b", 0.0561, 0.3777, 0.2775], ["O", "18b", 0.0201, 0.1931, 0.5531], ["O", "18b", 0.0357, 0.1933, 0.27], ["O", "18b", 0.1565, 0.4661, 0.6166], ["O", "18b", 0.1657, 0.467, 0.335]], "relaxed_in": "r²SCAN+U (U = 1 eV on V)", "starting_structure": "a guess, made by putting other elements into another crystal's structure, and relaxing or resizing it with learned potentials", "slab": {"atoms": 102, "thickness_A": 18.4, "surface_cell": {"a": 8.6, "b": 8.75, "gamma": 90.0}}}, "values": {"mean_surface_energy_J_per_m2": null, "ionisation_energy_eV": null, "electron_affinity_eV": null}, "ground_state": {"method": "r²SCAN+U", "program": "dft", "energy_above_hull_meV_per_atom": 0, "magnetic_order": "ferromagnetic", "kind_of_order_is_decided_in_this_method": false}, "notes_on_the_results": {"notes": ["As cut, the slab has an electric field inside, from a polar cut or from charge that passes between its sides, and it wasn't relaxed. Another termination of this face needn't have one. Such a field tilts a slab's levels, and makes its energy depend on its thickness. So its figures are unreliable, and none is given as a value.", "The remaining notes are on the crystal's structure and ground state.", "The magnetic order is undecided, since the lowest states are too close to rank with confidence.", "The gap depends on the order: in r²SCAN+U and on the same k-points, another state, with opposed spins and no net moment, has a gap that is 0.15 eV wider."], "on_the_method": {"known_error": "None applies, since it gives no value."}}, "run_times": {"this_property": ["The learned potential PET-OMat, first guess at the structure, which DFT may not use (34 atoms): 15 s on 4 vCPUs (AMD EPYC).", "The learned potential PET-OMat, screening and relaxations of candidate slabs, 7 runs: from 7 s (at most 96 atoms) to 23 min (at most 200 atoms, 10 faces) on 16 vCPUs, summing to 42 min.", "r²SCAN+U single point, 19 runs (spin-polarised): from 20 s (34 atoms, 36 k-points) to 45 min (102 atoms, 49 k-points, cell with vacuum) on 16 vCPUs, summing to 2.7 h.", "r²SCAN+U single point, 2 runs (spin-polarised, cell with vacuum): 40 min (170 atoms, 35 k-points) and 55 min (102 atoms, 49 k-points) on 32 vCPUs (Intel Xeon).", "r²SCAN+U relaxation in a fixed cell, 9 runs (spin-polarised): from 82 s (34 atoms, 36 k-points, 9 steps) to 12 min (102 atoms, 4 k-points, cell with vacuum, 14 steps) on 16 vCPUs, summing to 50 min.", "r²SCAN+U single point with band energies (102 atoms, 16 k-points, bands at 20 k-points, spin-polarised, cell with vacuum): 9.6 min on 16 vCPUs (Intel Xeon).", "r²SCAN+U single point with band energies (34 atoms, 16 k-points, bands at 1 k-point, spin-polarised): 32 s on 4 vCPUs (Intel Xeon).", "HSE06 single point (34 atoms, 16 k-points, spin-polarised): 31 s on 16 vCPUs (AMD EPYC).", "Together these used 122 vCPU-hours.", "These runs were for 5 cuts of its faces together."]}}